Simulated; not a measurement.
{"formula": "KBiMgF6", "space_group": "P-31c", "property": "band gap", "method": {"name": "HSE06, without phonons or spin–orbit coupling, but for the values that name the coupling", "program": "dft", "known_error": "In our tests on 56 compounds of Tl, Pb or Bi, HSE06 without spin–orbit coupling missed the measured gap by 0.5 eV on average, and was usually too wide."}, "notes": ["HSE06's band edges were sought on its k-mesh, at points where the ground state's bands lie at or near their edges, and where its own levels pointed to a narrower gap. So a place that symmetry doesn't fix is usually taken from those bands, and is only rough.", "The change that spin–orbit coupling makes to the gap is from HSE06 made self-consistent with it.", "In our tests on 16 gaps under 4 eV, HSE06 with the coupling was 0.2 eV narrower than measured on average, and it can be 1 eV narrower in an ionic crystal.", "Coordinates of k are in the reciprocal axes of the conventional cell."], "values": {"band_gap_eV": 5.96, "gap_type": "indirect", "valence_top_at": "near k = (0.32, 0.32, 0.22)", "conduction_bottom_at": "Γ", "least_direct_gap_eV": 6.22, "least_direct_gap_at": "Γ", "band_gap_with_spin_orbit_eV": 5.35, "least_direct_gap_with_spin_orbit_eV": 5.52}, "structure": {"cell": {"a": 5.787, "c": 10.696}, "sites": [["K", "2b", 0, 0, 0], ["Bi", "2c", "1/3", "2/3", 0.25], ["Mg", "2d", "2/3", "1/3", 0.25], ["F", "12i", 0.0348, 0.3903, 0.6466]], "relaxed_in": "r²SCAN", "starting_structure": "a calculated one from the Alexandria database"}, "ground_state": {"method": "r²SCAN", "program": "dft", "energy_above_hull_meV_per_atom": 101, "band_gap_eV": 5.02, "band_gap_with_spin_orbit_eV": 4.42, "magnetic_order": "none"}, "run_times": {"this_property": ["HSE06 single point with band energies, 2 runs (18 atoms, bands at 1 k-point): 11 s (18 k-points) and 36 s (32 k-points) on 16 vCPUs (Intel Xeon).", "HSE06+SOC single point with band energies (18 atoms, 18 k-points, bands at 1 k-point): 52 s on 32 vCPUs (Intel Xeon).", "Together these used 40 vCPU-minutes."]}}